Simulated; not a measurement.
{"formula": "Sb6O13", "space_group": "P2_1/m", "property": "Bader charges", "method": {"name": "r²SCAN, with Bader's analysis of the density", "program": "our DFT code", "known_error": "In our tests on over 100 crystals, our DFT code's and VASP's mean charges of an element differed by 0.01 e in the median, and by about 0.3 e at most, in perchlorates, where our DFT code's match a calculation with all the electrons."}, "notes": ["Sites are numbered by element in the order of the structure's list, and are given only where an element's atoms differ by 0.05 e or more.", "A Bader charge is not an oxidation state: in a salt it's usually smaller, and in an alloy it also counts how the atoms share the space.", "Our own script averages the atoms' charges, and gives any maximum of the density on a bond between two like atoms of a non-metal or metalloid to those atoms.", "The values leave out spin–orbit coupling.", "The remaining notes are on the crystal's structure and ground state.", "The gap in r²SCAN is typically 20 to 30% too narrow, by our tests."], "values": {"mean_charges_e": {"Sb": 2.77, "O": -1.28}, "charges_of_unlike_sites_e": {"Sb1": 2.05, "Sb2": 3.12, "Sb3": 3.15, "Sb4": 2.02, "Sb5": 3.14, "Sb6": 3.15}, "mean_basin_volumes_Å3": {"Sb": 12.0, "O": 14.3}}, "structure": {"cell": {"a": 7.317, "b": 7.338, "c": 10.212, "beta": 91.02}, "sites": [["Sb", "2a", 0, 0, 0], ["Sb", "2b", 0.5, 0, 0], ["Sb", "2c", 0, 0, 0.5], ["Sb", "2e", 0.2362, 0.25, 0.2757], ["Sb", "2e", 0.247, 0.25, 0.7475], ["Sb", "2e", 0.7386, 0.25, 0.7467], ["O", "2e", 0.0224, 0.25, 0.4199], ["O", "2e", 0.0519, 0.25, 0.1334], ["O", "2e", 0.4931, 0.25, 0.6842], ["O", "2e", 0.5047, 0.25, 0.0685], ["O", "2e", 0.9909, 0.25, 0.8336], ["O", "4f", 0.1853, 0.0534, 0.6287], ["O", "4f", 0.1917, 0.5486, 0.3689], ["O", "4f", 0.2862, 0.0586, 0.8848], ["O", "4f", 0.3017, 0.55, 0.1265]], "relaxed_in": "r²SCAN", "starting_structure": "a calculated one from the Materials Project"}, "ground_state": {"method": "r²SCAN", "program": "our DFT code", "energy_above_hull_meV_per_atom": 56, "magnetic_order": "none"}, "notes_on_the_results": {"notes": ["The basins leave out 6% of the cell, where the density is under 0.001 electrons per bohr³."]}, "run_times": {"this_property": ["Our DFT code, r²SCAN single point with Bader charges (38 atoms, 72 k-points): 21 s on 16 vCPUs (AMD EPYC)."]}}